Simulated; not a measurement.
{"formula": "ZnGa2Se4", "space_group": "I-4", "property": "point defect", "of": {"defect": "Mg on Ga's site", "site": ["Ga", "2c", 0, 0.5, 0.25]}, "method": {"name": "HSE06 supercell at one k-point, with the atoms held where r²SCAN left them after a search in PBEsol, and corrected for its size", "program": "VASP 6.6.1, with our DFT code for the band gap and the permittivities, and pydefect 0.10.1 for the correction", "known_error": "Only two deep acceptors' levels were checked, which were 0.06 and 0.13 eV deeper than measured; it binds localised holes less deeply than our study in r²SCAN, by up to 2 eV in the widest gaps."}, "notes": ["Charges from +1 to −1 were calculated, in a supercell of 56 atoms whose images lie 11.1 Å apart. There, at one mean-value k-point, away from Γ, VASP relaxed nine defect structures with PBEsol, and then, with r²SCAN, the best at each charge that the defect held. A relaxation stops, often at its first step in the second functional, once it is predicted to gain under 4 meV more in the first or 8 meV in the second, and that gain is counted. One that runs out of steps may have up to 50 meV left. The size correction (after Kumagai and Oba) uses a static permittivity of 9.6 to 10.1 by axis. Of two sites it is on the one that is lowest at a charge of −1, by 0.00 eV in PBEsol. Its other charges were started only there, and on another site its levels may differ.", "Only the nearest neighbours are listed, so longer bonds may be left out.", "The remaining notes are on the crystal's structure and ground state.", "The gap in r²SCAN is typically 20 to 30% too narrow, by our tests."], "caution": "Some of these results are doubtful; see the notes after them.", "structure": {"cell": {"a": 5.569, "c": 10.929}, "sites": [["Zn", "2a", 0, 0, 0], ["Ga", "2b", 0, 0, 0.5], ["Ga", "2c", 0, 0.5, 0.25], ["Se", "8g", 0.2362, 0.257, 0.6322]], "relaxed_in": "r²SCAN", "starting_structure": "a calculated one from the Materials Project"}, "values": {"host_band_gap_eV": 2.52, "stable_charges": [0, -1], "further_charges_may_be_stable": true, "transition_levels": [{"charges": "0/-1", "above_valence_band_eV": null, "below_conduction_band_eV": null}]}, "ground_state": {"method": "r²SCAN", "program": "our DFT code", "energy_above_hull_meV_per_atom": 0, "magnetic_order": "none"}, "notes_on_the_results": {"notes": ["VASP then ran HSE06 on two of the defect's structures and on the perfect cell, with the atoms held. Those are the states that were stable in r²SCAN or might become so, and the hybrid hasn't tested any other charge. The valence-band top is the perfect cell's highest level, moved by r²SCAN's step from its k-point to the true top, and the gap of 2.5 eV is HSE06's by our DFT code.", "As the Fermi level rises through the gap, the defect's charge goes from 0 to −1. (0/−1) isn't settled: at a charge of 0, the study in r²SCAN, with self-interaction taken out, traps its hole, and the hybrid binds it less than that study does, and by under 0.6 eV if at all, on a structure from that study. It isn't known whether the defect can turn positive.", "Counting from the valence-band top, the study from r²SCAN's energies, in the same gap, has (0/−1) at 0.51 eV. That study's energy at a charge of 0 isn't plain r²SCAN's, whose self-interaction tends to spread a carrier. The trapped hole's energy is taken from its orbital, as calculated in the same structure without that carrier.", "At a charge of −1, it has 4 Se at 2.54 Å, where Ga had 4 Se at 2.42 Å.", "With self-interaction taken out, the study in r²SCAN traps a hole 0.51 eV from the valence-band top, at a charge of 0. Methods can differ by half an eV or more on such a carrier, even on one structure.", "These further numbers aren't settled. A state at a charge of 0 isn't counted, since a carrier is bound less than in r²SCAN with its self-interaction taken out. If it is counted, then by HSE06's own states, at 0 and −1, (0/−1) lies 0.26 eV above the valence-band top.", "No starting structure put a second hole into the first one's distortion, so a state with two may lie lower than any here, which would deepen its level or add one.", "HSE06 often makes so wide a gap too narrow, by a few tenths of an eV or, in the widest, by over 2 eV, so levels may lie further from one edge or both than is given, and one just inside the true gap may be missed."]}, "run_times": {"this_property": ["Our DFT code, r²SCAN single point (7 atoms, 4×4×4 k-mesh): 7 s on 4 vCPUs (AMD EPYC).", "Our DFT code, HSE06 single point with band energies (7 atoms, 4×4×4 k-mesh, bands at 2 k-points): 37 s on 16 vCPUs (AMD EPYC).", "Our DFT code, r²SCAN single point with band energies (7 atoms, 128 k-points, bands at 4 k-points): 13 s on 4 vCPUs (AMD EPYC).", "Our DFT code, r²SCAN DFPT Γ-point phonons, permittivity and Born charges with their ground state (7 atoms, 5×5×5 k-mesh, further k-points of its own for the field's response): 41 s on 16 vCPUs (AMD EPYC).", "pydefect, finite-size charge corrections, 15 runs: 2 to 5 s each on 4 vCPUs (AMD EPYC), summing to 38 s.", "Its runs, timed or not, include those on the perfect crystal, and the semilocal search for the defect's structures."]}}